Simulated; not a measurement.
{"formula": "YAuS2", "space_group": "Pnma", "property": "relaxed structure and formation energy", "method": {"name": "r²SCAN", "program": "dft", "known_error": "On compounds other than oxides and halides in our tests, it missed measured formation enthalpies by 0.06 eV per atom and volumes by 1.6% on average. Its competing phases and elements may have used any of our builds. Put on one zero, their energies agreed within 0.13 meV per atom in nine of ten, but about one magnetic run in fifty ended in another state."}, "notes": ["A learned potential took the relaxation's first steps, and DFT finished it. No distortion of lower symmetry was looked for, except any that an order of spins or orbitals brings, so the crystal may be unstable against one.", "The values with spin–orbit coupling rest on a further run, with no atom moved. All the others leave it out.", "The hull is built from a list of measured and predicted phases of these elements, in the same method. Most of those were relaxed by a learned potential and then loosely by DFT, which in a few left the potential's cell as it was.", "In our tests the cohesive energies of 22 transition metals missed by 0.4 eV per atom on average, and a compound carries its elements' errors in proportion.", "A label such as S1 counts that element's sites, in the structure's order.", "The formation energy is relative to hcp Y (ferromagnetic in r²SCAN, unlike the real metal; the moments lower that metal by about 40 meV per Y atom), fcc Au and orthorhombic S₈.", "The gap in r²SCAN is typically 20 to 30% too narrow, by our tests."], "structure": {"cell": {"a": 12.948, "b": 4.11, "c": 7.221}, "sites": [["Y", "4c", 0.1449, 0.25, 0.0169], ["Au", "4c", 0.3972, 0.25, 0.0233], ["S", "4c", 0.2993, 0.25, 0.7549], ["S", "4c", 0.4499, 0.25, 0.3277]], "relaxed_in": "r²SCAN", "before_relaxation": {"source": "a calculated one from the Open Quantum Materials Database", "space_group": "Pnma", "cell": {"a": 13.142, "b": 4.131, "c": 7.178}, "sites": [["Y", "4c", 0.1443, 0.25, 0.0143], ["Au", "4c", 0.3957, 0.25, 0.0208], ["S", "4c", 0.2968, 0.25, 0.751], ["S", "4c", 0.4511, 0.25, 0.328]]}}, "values": {"formation_energy_eV_per_atom": -1.515, "energy_above_hull_meV_per_atom": 32, "cohesive_energy_eV_per_atom": 4.88, "band_gap_eV": 2.4, "gap_is_direct": true, "least_direct_gap_eV": 2.4, "density_g_per_cm3": 6.05, "volume_Å3_per_atom": 24.02, "magnetic_order": "none", "formation_energy_with_spin_orbit_eV_per_atom": -1.506, "band_gap_with_spin_orbit_eV": 2.32, "least_direct_gap_with_spin_orbit_eV": 2.32, "dimensions_of_bonding": 3, "is_polar": false, "nearest_neighbours_Å": {"Au–S": 2.3, "Y–S": 2.75}, "neighbours": {"Y": "6 S (1 at 2.75, 3 at 2.76 and 2 at 2.77 Å) and 1 Au at 3.27 Å [YS₆ octahedron, angles 78 to 104°]", "Au": "2 S at 2.30 and 2.32 Å (164° apart) and 1 Y at 3.27 Å", "S1": "1 Au at 2.32 Å and 3 Y (1 at 2.75 and 2 at 2.77 Å)", "S2": "1 Au at 2.30 Å and 3 Y at 2.76 Å"}, "shortest_distances_of_other_pairs_Å": {"Au–Au": 3.38}, "lowest_mixture_of_other_formulas": [{"formula": "Y2S3", "space_group": "Ia-3", "share_of_atoms": 0.625, "formation_energy_eV_per_atom": -2.408, "structure_is_by_analogy": true}, {"formula": "Au2S", "space_group": "Pn-3m", "share_of_atoms": 0.375, "formation_energy_eV_per_atom": -0.112, "structure_is_from": "the Materials Project"}], "energy_above_that_mixture_meV_per_atom": 32}, "notes_on_the_results": {"notes": ["Through its 6 S, Y shares edges with 4 Y, and corners with 4 Y (Y–S–Y 128°). That count leaves out Au.", "The Y₂S₃ in the mixture lies 9 meV per atom below a measured form, which is in space group P2_1/m (COD 4030479).", "Learned potentials relaxed some other structures of this formula and put them higher, and DFT didn't calculate them. The nearest is in space group R3m, and is estimated to lie about 155 meV per atom higher.", "The relaxed crystal is itself among the listed phases, one built by analogy with a form of YCuS₂.", "No moments survive from a start with parallel spins.", "The band gap is direct, at the zone-boundary point k = (0.5, 0, 0.5). The valence bands are as high at the zone-boundary point k = (0, 0, 0.5), to within 0.01 eV. Here k is in the reciprocal axes of the conventional cell."]}, "run_times": {"relaxation_and_ground_state": ["The learned potential PET-MAD, first guess at the structure, which DFT may not use (16 atoms): 16 s on 4 vCPUs (AMD EPYC).", "r²SCAN single point, 3 runs (16 atoms): from 9 s (16 k-points) to 26 s (135 k-points) on 4 vCPUs (AMD EPYC), summing to 53 s.", "r²SCAN relaxation (16 atoms, 24 k-points, 6 steps): 26 s on 4 vCPUs (AMD EPYC).", "r²SCAN single point with band energies, 2 runs (16 atoms, 24 k-points): 9 s (bands at 44 k-points) and 13 s (bands at 67 k-points) on 16 vCPUs (AMD EPYC).", "r²SCAN single point with band energies (16 atoms, 24 k-points, bands at 8 k-points): 13 s on 4 vCPUs (AMD EPYC).", "r²SCAN+SOC single point with band energies, 2 runs (16 atoms, 16 k-points, bands at 11 k-points): 11 to 14 s each on 16 vCPUs (AMD EPYC).", "Together these used 20 vCPU-minutes."]}}